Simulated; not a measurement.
{"formula": "HfTi4Ni", "space_group": "P4/mmm", "property": "relaxed structure and formation energy", "method": {"name": "r²SCAN", "program": "dft", "known_error": "On alloys and other crystals with few anions or none in our tests, it missed measured formation enthalpies by 0.05 eV per atom and volumes by 1.5% on average. Its competing phases and elements may have used any of our builds. Put on one zero, their energies agreed within 0.13 meV per atom in nine of ten, but about one magnetic run in fifty ended in another state."}, "notes": ["A learned potential took the relaxation's first steps, and DFT finished it. No distortion of lower symmetry was looked for, except any that an order of spins or orbitals brings, so the crystal may be unstable against one.", "The values with spin–orbit coupling rest on a further run, with no atom moved. All the others leave it out.", "The hull is built from a list of measured and predicted phases of these elements, in the same method. Most of those were relaxed by a learned potential and then loosely by DFT, which in a few left the potential's cell as it was.", "In our tests the cohesive energies of 22 transition metals missed by 0.4 eV per atom on average, and a compound carries its elements' errors in proportion.", "The states at the Fermi level are averaged over about 0.1 eV.", "A label such as Ti1 counts that element's sites, in the structure's order.", "The formation energy is relative to hcp Hf, ω-Ti (lower in r²SCAN than its usual form) and ferromagnetic fcc Ni.", "Our list of phases has no other structure of this formula, so none was compared."], "values": {"formation_energy_eV_per_atom": -0.084, "energy_above_hull_meV_per_atom": 83, "cohesive_energy_eV_per_atom": 5.04, "band_gap_eV": 0.0, "states_at_fermi_level_per_eV_per_atom": 1.05, "unenhanced_sommerfeld_coefficient_mJ_per_K2_per_mol_of_atoms": 2.47, "density_g_per_cm3": 7.1, "volume_Å3_per_atom": 16.71, "magnetic_order": "none", "formation_energy_with_spin_orbit_eV_per_atom": -0.086, "band_gap_with_spin_orbit_eV": 0.0, "states_at_fermi_level_with_spin_orbit_per_eV_per_atom": 1.06, "dimensions_of_bonding": 3, "is_polar": false, "nearest_neighbours_Å": {"Ti–Ni": 2.6, "Ti–Ti": 2.82, "Hf–Hf": 2.98}, "neighbours": {"Hf": "4 Hf at 2.98 Å and 8 Ti at 3.07 Å [cuboctahedron]", "Ti1": "4 Ni at 2.60 Å and 9 Ti (4 at 2.82, 4 at 2.98 and 1 at 3.05 Å)", "Ti2": "8 Ti (4 at 2.82 and 4 at 2.98 Å) and 4 Hf at 3.07 Å", "Ni": "8 Ti at 2.60 Å and 4 Ni at 2.98 Å"}, "lowest_mixture_of_other_formulas": [{"formula": "Ti", "share_of_atoms": 0.667}, {"formula": "HfNi", "space_group": "Cmcm", "share_of_atoms": 0.333, "formation_energy_eV_per_atom": -0.5, "structure_is_from": "the Materials Project"}], "energy_above_that_mixture_meV_per_atom": 83}, "structure": {"cell": {"a": 2.982, "c": 11.273}, "sites": [["Hf", "1a", 0, 0, 0], ["Ti", "2g", 0, 0, 0.3646], ["Ti", "2h", 0.5, 0.5, 0.1982], ["Ni", "1d", 0.5, 0.5, 0.5]], "relaxed_in": "r²SCAN", "before_relaxation": {"source": "a calculated one from the Alexandria database", "space_group": "P4/mmm", "cell": {"a": 3.008, "c": 11.176}, "sites": [["Hf", "1a", 0, 0, 0], ["Ti", "2g", 0, 0, 0.3626], ["Ti", "2h", 0.5, 0.5, 0.1958], ["Ni", "1d", 0.5, 0.5, 0.5]]}}, "notes_on_the_results": {"notes": ["No lower state came from starting with parallel or opposed spins."]}, "run_times": {"relaxation_and_ground_state": ["The learned potential PET-OMat, first guess at the structure, which DFT may not use (6 atoms): 9 s on 4 vCPUs (AMD EPYC).", "r²SCAN single point, 19 runs: from 13 s (6 atoms, 484 k-points, light settings) to 73 s (12 atoms, 256 k-points, spin-polarised, light settings) on 4 vCPUs (Intel Xeon), summing to 10 min.", "r²SCAN single point (12 atoms, 256 k-points, spin-polarised, light settings): 13 s on 16 vCPUs (AMD EPYC).", "r²SCAN relaxation (6 atoms, 392 k-points, 6 steps): 38 s on 4 vCPUs (Intel Xeon).", "r²SCAN relaxation (6 atoms, 864 k-points, 5 steps): 6 s on 16 vCPUs (AMD EPYC).", "r²SCAN single point with band energies (6 atoms, 484 k-points, bands at 207 k-points): 27 s on 4 vCPUs (Intel Xeon).", "r²SCAN single point with density of states (6 atoms, 200 k-points, 1,600-point k-mesh for the density of states): 19 s on 4 vCPUs (Intel Xeon).", "r²SCAN+SOC single point with density of states (6 atoms, 200 k-points, 1,600-point k-mesh for the density of states): 9 s on 16 vCPUs (AMD EPYC).", "Together these used 54 vCPU-minutes."]}}